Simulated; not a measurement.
{"series": "Ions by the loss of CO from MoCp(CO)ₙ, in the gas", "what_changes": "the number of CO ligands, n", "about": "These values are gathered from the members' own records, and the series may have further members that aren't given here. A pair of members is compared in the methods that have both. The methods disagree on it if two put it in opposite orders, each by more than any stated margin, and it's otherwise too close to tell if one is within that margin. Signs are counted likewise. A percentage is null where the mean size is within the margin. Agreement between methods doesn't show that they're right.", "quantities": [{"quantity": "the threshold at 0 K of dissociative ionisation, in eV", "methods_and_checks": ["A threshold is the least energy that an electron has to bring for the parts at rest, with no barrier or resonance calculated, and a negative one means that the step gives out energy. Single points in PySCF, in a triple-zeta basis with diffuse functions (quadruple zeta for CCSD(T)), on ωB97X-D3(BJ) structures, with a shared spin–orbit shift and, unless the value is vertical, zero-point energy. A member may never have been made. Each ion has the lowest form that any start reached. Other isomers weren't searched for, and may lie lower. The check that follows covers only the members that are marked as within it. On 16 measured thresholds of dissociative ionisation (of halomethanes, three hydrides and three carbonyls), ωB97M-V is off by a mean of 0.25 eV (2.1%), which passes the limit of 3% that was set beforehand, as do its trends."], "members": [{"member": "e⁻ + MoCp(CO) → MoCp⁺ + CO + 2 e⁻", "note": "The sextet of MoCp(CO) lies too close to its doublet to be sure of its spin. In the reference determinant of B2GP-PLYP-D3(BJ), MoCp(CO) is a mixture of spins (⟨S²⟩ is 0.91, against 0.75 for a pure doublet), which makes B2GP-PLYP-D3(BJ) less sure.", "ωB97M-V": 7.79, "PBE0-D3(BJ)": 8.14, "r²SCAN-D4": 8.32, "B2GP-PLYP-D3(BJ)": 8.15, "CCSD(T)": 8.04}, {"member": "e⁻ + MoCp(CO)2 → MoCp(CO)⁺ + CO + 2 e⁻", "note": "ωB97M-V lies 0.33 eV outside the other functionals' range for this value, so the main value is unsure. In smaller compounds of transition metals where it did so, CCSD(T) usually lay towards the others.", "ωB97M-V": 8.3, "PBE0-D3(BJ)": 8.62, "r²SCAN-D4": 8.83, "B2GP-PLYP-D3(BJ)": 8.69}, {"member": "e⁻ + MoCp(CO)3 → MoCp(CO)2⁺ + CO + 2 e⁻", "note": "ωB97M-V lies 0.41 eV outside the other functionals' range for this value, so the main value is unsure. In smaller compounds of transition metals where it did so, CCSD(T) usually lay towards the others. The singlet of MoCp(CO)2⁺ lies too close to its triplet to be sure of its spin.", "ωB97M-V": 8.71, "PBE0-D3(BJ)": 9.12, "r²SCAN-D4": 9.31, "B2GP-PLYP-D3(BJ)": 9.23}], "agreement": {"margin": 0.05, "all methods": {"on_each_member's_sign": {"agree": 3, "disagree": 0}, "on_each_pair's_order": {"agree": 3, "disagree": 0}}, "PBE0-D3(BJ) against ωB97M-V": {"on_each_member's_sign": {"agree": 3, "disagree": 0}, "on_each_pair's_order": {"agree": 3, "disagree": 0}, "mean_difference": 0.36, "mean_absolute_difference_as_percent_of_the_mean_size": 4.4, "mean_absolute_difference_in_changes_between_members_as_percent_of_their_mean_size": 9.8}, "r²SCAN-D4 against ωB97M-V": {"on_each_member's_sign": {"agree": 3, "disagree": 0}, "on_each_pair's_order": {"agree": 3, "disagree": 0}, "mean_difference": 0.553, "mean_absolute_difference_as_percent_of_the_mean_size": 6.7, "mean_absolute_difference_in_changes_between_members_as_percent_of_their_mean_size": 7.6}, "B2GP-PLYP-D3(BJ) against ωB97M-V": {"on_each_member's_sign": {"agree": 3, "disagree": 0}, "on_each_pair's_order": {"agree": 3, "disagree": 0}, "mean_difference": 0.423, "mean_absolute_difference_as_percent_of_the_mean_size": 5.1, "mean_absolute_difference_in_changes_between_members_as_percent_of_their_mean_size": 17.4}}}, {"quantity": "the threshold at 0 K of dissociative attachment, with the electron on what remains, in eV", "methods_and_checks": ["A threshold is the least energy that an electron has to bring for the parts at rest, with no barrier or resonance calculated, and a negative one means that the step gives out energy. Single points in PySCF, in a triple-zeta basis with diffuse functions (quadruple zeta for CCSD(T)), on ωB97X-D3(BJ) structures, with a shared spin–orbit shift and, unless the value is vertical, zero-point energy. A member may never have been made. Each ion has the lowest form that any start reached. Other isomers weren't searched for, and may lie lower. Thresholds of attachment aren't checked against measurements."], "members": [{"member": "e⁻ + MoCp(CO) → MoCp⁻ + CO", "note": "CCSD(T) is unsure, since its triples move it by 0.67 eV for this value. The sextet of MoCp(CO) lies too close to its doublet to be sure of its spin. Its own record has more doubts.", "ωB97M-V": 1.09, "PBE0-D3(BJ)": 1.38, "r²SCAN-D4": 1.33, "B2GP-PLYP-D3(BJ)": 1.57, "CCSD(T)": 1.16}, {"member": "e⁻ + MoCp(CO)2 → MoCp(CO)⁻ + CO", "note": "The methods disagree on the spin of MoCp(CO)⁻: the singlet is lower in B2GP-PLYP-D3(BJ), by up to 0.10 eV. The relaxed MoCp(CO)⁻ is taken as the quintet in every method. The triplet of MoCp(CO)⁻ lies too close to its quintet to be sure of its spin.", "ωB97M-V": 1.17, "PBE0-D3(BJ)": 1.44, "r²SCAN-D4": 1.47, "B2GP-PLYP-D3(BJ)": 1.57}, {"member": "e⁻ + MoCp(CO)3 → MoCp(CO)2⁻ + CO", "PBE0-D3(BJ)": 0.62, "r²SCAN-D4": 0.65}]}]}